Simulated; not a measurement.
{"formula": "ThPt2", "space_group": "I4/mmm", "property": "electric field gradients and quadrupole couplings", "method": {"name": "r²SCAN", "program": "dft", "known_error": "These runs use's own PAW data, which differ from the ground state's."}, "notes": ["The gradients are for atoms at rest. Vzz is the tensor's principal value of largest size. A coupling is the size of eQVzz/h, for the isotope's tabulated quadrupole moment Q (Stone, IAEA, INDC(NDS)-0833, 2021). A site's number counts its element's sites in the structure's order.", "Spin–orbit coupling is left out, which can move the gradients at and beside Th and Pt. In our tests it moved some heavy elements' by next to nothing, and Bi's in Bi₂Se₃ by over half."], "caution": "Some of these results are doubtful; see the notes after them.", "values": {"sites": {"Th": {"Vzz_1e21_V_per_m2": -14.1, "asymmetry": 0.0, "isotope": "229Th", "quadrupole_coupling_size_MHz": 1059, "highest_NQR_line_MHz": 318}, "Pt1": {"Vzz_1e21_V_per_m2": -14.7, "asymmetry": 0.61, "Vzz_axis": "at right angles to c"}, "Pt2": {"Vzz_1e21_V_per_m2": -22.6, "asymmetry": 0.0, "Vzz_axis": "along c (towards a neighbouring Th)"}}}, "structure": {"cell": {"a": 4.176, "c": 14.489}, "sites": [["Th", "4e", 0, 0, 0.156], ["Pt", "4c", 0, 0.5, 0], ["Pt", "4e", 0, 0, 0.364]], "relaxed_in": "r²SCAN", "starting_structure": "a calculated one from the Materials Project"}, "ground_state": {"method": "r²SCAN", "program": "dft", "energy_above_hull_meV_per_atom": 0, "magnetic_order": "none"}, "notes_on_the_results": {"notes": ["By Löwdin's projections in the DFT code, Pt1's d orbitals hold 9.01 electrons, and dxy + dx²−y² − (dxz + dyz)/2 − dz² is −0.02, with z along the axis of Vzz; Pt2's d orbitals hold 8.88 electrons, and dxy + dx²−y² − (dxz + dyz)/2 − dz² is −0.02, with z along the axis of Vzz. These counts move charge from anions to cations, so they compare only between sites with like neighbours, and to about 0.03 electron. A positive imbalance makes Vzz more positive, but uneven p orbitals, which aren't counted, often outweigh it.", "The gradient at Pt1 and Pt2 is what is left of large parts that cancel.", "At Th, a coarser mesh of k-points may change the gradient by up to a quarter, or by 0.04 × 10²¹ V/m² where it is small.", "We haven't compared a gradient at Th, Pt1 and Pt2 with measurement, so the known error doesn't cover it.", "The remaining notes are on the crystal's structure and ground state.", "Learned potentials relaxed some other structures of this formula and put them higher, and DFT didn't calculate them, so one may still be lower."]}, "run_times": {"this_property": ["r²SCAN single point with electric field gradients (6 atoms, 3,087 k-points): 88 s on 4 vCPUs (Intel Xeon).", "r²SCAN single point with electric field gradients on a coarser k-mesh as a check (6 atoms, 1,728 k-points): 24 s on 4 vCPUs (Intel Xeon).", "r²SCAN single point (6 atoms, 800 k-points): 15 s on 4 vCPUs (AMD EPYC).", "Together these used 8.5 vCPU-minutes."]}}